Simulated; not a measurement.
{"formula": "Ca2AuZnN", "space_group": "P2_1/m", "property": "Bader charges", "method": {"name": "r²SCAN, with Bader's analysis of the density", "program": "our DFT code", "known_error": "In our tests on over 100 crystals, our DFT code's and VASP's mean charges of an element differed by 0.01 e in the median, and by about 0.3 e at most, in perchlorates, where our DFT code's match a calculation with all the electrons."}, "notes": ["Sites are numbered by element in the order of the structure's list, and are given only where an element's atoms differ by 0.05 e or more.", "A Bader charge is not an oxidation state: in a salt it's usually smaller, and in an alloy it also counts how the atoms share the space.", "Our own script averages the atoms' charges, and gives any maximum of the density on a bond between two like atoms of a non-metal or metalloid to those atoms.", "Electrons between the atoms, as in an electride, count as an atom's unless the density has a maximum there.", "The values leave out spin–orbit coupling."], "values": {"mean_charges_e": {"Ca": 1.4, "Au": -1.27, "Zn": 0.3, "N": -1.84}, "charges_of_unlike_sites_e": {"Ca1": 1.37, "Ca2": 1.44}, "mean_basin_volumes_Å3": {"Ca": 13.7, "Au": 35.9, "Zn": 15.2, "N": 17.8}}, "structure": {"cell": {"a": 7.33, "b": 3.638, "c": 7.796, "beta": 112.32}, "sites": [["Ca", "2e", 0.126, 0.25, 0.3722], ["Ca", "2e", 0.1991, 0.25, 0.9927], ["Au", "2e", 0.6713, 0.25, 0.2919], ["Zn", "2e", 0.5632, 0.25, 0.6438], ["N", "2e", 0.8432, 0.25, 0.8145]], "relaxed_in": "r²SCAN", "starting_structure": "a calculated one from the Alexandria database"}, "ground_state": {"method": "r²SCAN", "program": "our DFT code", "energy_above_hull_meV_per_atom": 53, "magnetic_order": "none"}, "run_times": {"this_property": ["Our DFT code, r²SCAN single point with Bader charges (10 atoms, 448 k-points): 15 s on 16 vCPUs (AMD EPYC)."]}}